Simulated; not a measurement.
{"formula": "Ag3SbBr8", "space_group": "R-3m", "property": "relaxed structure and formation energy", "method": {"name": "r²SCAN+rVV10", "program": "dft", "known_error": "On layered crystals in our tests, it missed measured formation enthalpies by 0.08 eV per atom and volumes by 1.9% on average. Its competing phases and elements may have used any of our builds. Put on one zero, their energies agreed within 0.13 meV per atom in nine of ten, but about one magnetic run in fifty ended in another state."}, "notes": ["The values with spin–orbit coupling rest on a further run, with no atom moved and the spins started along c. All the others leave it out.", "The hull is built from a list of measured and predicted phases of these elements, in the same method. Most of those were relaxed by a learned potential and then loosely by DFT, which in a few left the potential's cell as it was.", "In our tests the cohesive energies of 22 transition metals missed by 0.4 eV per atom on average, and a compound carries its elements' errors in proportion.", "The states at the Fermi level are averaged over about 0.1 eV.", "A label such as Br1 counts that element's sites, in the structure's order.", "The formation energy is relative to fcc Ag, rhombohedral Sb and solid Br₂.", "Our list of phases has no other structure of this formula, so none was compared.", "Without a U, r²SCAN+rVV10 can turn an insulating oxide or halide with moments into a metal.", "r²SCAN+rVV10 can give a metal moments that are too large, or that the real one lacks, and can choose the wrong order."], "structure": {"cell": {"a": 7.964, "c": 18.353}, "sites": [["Ag", "9d", 0.5, 0, 0.5], ["Sb", "3b", 0, 0, 0.5], ["Br", "6c", 0, 0, 0.2408], ["Br", "18h", 0.1587, 0.8413, 0.5901]], "relaxed_in": "r²SCAN+rVV10", "before_relaxation": {"source": "a calculated one from the Alexandria database", "space_group": "C2/m", "cell": {"a": 15.065, "b": 7.869, "c": 7.499, "beta": 119.27}, "sites": [["Ag", "2a", 0, 0, 0], ["Ag", "4f", 0.25, 0.25, 0.5], ["Sb", "2b", 0, 0.5, 0], ["Br", "4i", 0.2439, 0, 0.2609], ["Br", "4i", 0.2794, 0, 0.7873], ["Br", "8j", 0.0012, 0.2392, 0.2589]]}}, "values": {"formation_energy_eV_per_atom": -0.425, "energy_above_hull_meV_per_atom": 33, "cohesive_energy_eV_per_atom": 2.44, "band_gap_eV": 0.0, "states_at_fermi_level_per_eV_per_atom": 0.84, "unenhanced_sommerfeld_coefficient_mJ_per_K2_per_mol_of_atoms": 1.98, "density_g_per_cm3": 5.36, "volume_Å3_per_atom": 28.0, "magnetic_order": "ferromagnetic", "kind_of_order_is_decided_in_this_method": true, "net_moment_μB_per_formula_unit": 1.5, "formation_energy_with_spin_orbit_eV_per_atom": -0.421, "band_gap_with_spin_orbit_eV": 0.0, "states_at_fermi_level_with_spin_orbit_per_eV_per_atom": 0.86, "dimensions_of_bonding": 2, "is_polar": false, "nearest_neighbours_Å": {"Ag–Br": 2.67, "Sb–Br": 2.74}, "neighbours": {"Ag": "6 Br (2 at 2.67 and 4 at 2.88 Å) [AgBr₆ octahedron]", "Sb": "6 Br at 2.74 Å [SbBr₆ octahedron]", "Br1": "3 Ag at 2.67 Å", "Br2": "1 Sb at 2.74 Å and 2 Ag at 2.88 Å"}, "shortest_distances_of_other_pairs_Å": {"Ag–Ag": 3.98, "Ag–Sb": 3.98}, "lowest_mixture_of_other_formulas": [{"formula": "AgSbBr6", "space_group": "P4_2/m", "share_of_atoms": 0.518, "formation_energy_eV_per_atom": -0.46, "structure_is_by_analogy": true}, {"formula": "Ag5Br6", "space_group": "C2/m", "share_of_atoms": 0.407, "formation_energy_eV_per_atom": -0.418, "structure_is_from": "Alexandria"}, {"formula": "SbBr3", "space_group": "Pnma", "share_of_atoms": 0.074, "formation_energy_eV_per_atom": -0.663, "structure_is_from": "the Materials Project"}], "energy_above_that_mixture_meV_per_atom": 33}, "notes_on_the_results": {"notes": ["DFT reaches this structure both by itself and after a learned potential has taken the relaxation's first steps. No distortion of lower symmetry was looked for, except any that an order of spins or orbitals brings, so the crystal may be unstable against one.", "The crystal's relaxation began in space group C2/m with 12 atoms in the primitive cell, and ended within 0.03 Å of the higher symmetry of space group R-3m.", "Through its 6 Br, Ag shares edges with 4 Ag and 2 Sb. Through its 6 Br, Sb shares edges with 6 Ag.", "The strongest bonds, judged by their lengths, form layers, and the shortest contact between those is Br–Br at 3.70 Å."]}, "run_times": {"relaxation_and_ground_state": ["The learned potential PET-MAD, first guess at the structure, which DFT may not use (12 atoms): 12 s on 4 vCPUs (AMD EPYC).", "r²SCAN+rVV10 single point, 3 runs (12 atoms): from 14 s (60 k-points, light settings) to 33 s (3×3×3 k-mesh, spin-polarised) on 4 vCPUs (Intel Xeon), summing to 76 s.", "r²SCAN+rVV10 single point, 15 runs (spin-polarised, light settings): from 8 s (12 atoms, 72 k-points) to 24 s (24 atoms, 24 k-points) on 16 vCPUs, summing to 4.1 min.", "r²SCAN+rVV10 relaxation, 11 runs: from 7 s (12 atoms, 48 k-points, spin-polarised, 2 steps) to 1.8 min (12 atoms, 120 k-points, spin-polarised, 14 steps) on 16 vCPUs (Intel Xeon), summing to 8.9 min.", "r²SCAN+rVV10 single point with band energies, 3 runs (12 atoms, 320 k-points, spin-polarised): from 19 s (bands at 44 k-points) to 43 s (bands at 220 k-points) on 16 vCPUs, summing to 1.7 min.", "r²SCAN+rVV10 single point with density of states (12 atoms, 60 k-points, 480-point k-mesh for the density of states, spin-polarised): 24 s on 16 vCPUs (Intel Xeon).", "r²SCAN+rVV10+SOC single point with density of states (12 atoms, 60 k-points, 480-point k-mesh for the density of states): 1.7 min on 16 vCPUs (Intel Xeon).", "Together these used 4.6 vCPU-hours."]}}